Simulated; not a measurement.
{"material": "amorphous Al₀.₆Mg₀.₄O₀.₉₅N₀.₂₄ on 4H-SiC", "family": "amorphous insulators on GaN and silicon carbide", "design": {"channel": "4H-SiC", "host": "Al", "guest": "Mg", "share": 0.4, "nitrogen": 0.2}, "what": "one cell of amorphous Al₀.₆Mg₀.₄O₀.₉₅N₀.₂₄", "formula": "Al36Mg24N14O57", "method": "Quenched from the melt with the learned potential PET-MAD, which also gave the vibrations, and relaxed with its cell in r²SCAN (our DFT code). The gap with vibrations is from one snapshot, so its difference from the gap at rest is noisy. A gap is at Γ. It passes over one filled level for every 20 anions, and up to as many empty ones that are spread over fewer than ten atoms. The optical permittivity is from r²SCAN in VASP.", "check_against_measurements": {"summary": "Barriers for holes were compared with 18 photoemission values from three groups, mostly of simple oxides on GaN. A change of insulator within one group's values was 0.63 eV off, against 1.03 eV for predicting no change, but among the metal oxides alone it was hardly better than predicting no change. Barriers for electrons failed the same check (1.6 eV off, no better than no change), and oxynitrides, the interface's own dipole and the other properties are unchecked.", "properties": {"barrier for holes": {"bar": "missed, with an error in a change of 0.63 eV, where 0.5 was allowed and predicting no change gives 1.03", "least_change_taken_as_resolved": "0.65 eV"}}, "failed": {"barrier for electrons": "an error in a change of 1.63 eV, against a bar of 0.50 and 1.60 for predicting no change"}}, "known_limit": "Against 12 measured cases on GaN and SiC, ten of this method's conduction edges were within about 0.8 eV, as often high as low. MgO's was about 3 eV too low, and that of an oxide of Al and Ti 1.5 eV too high. So a change in the barrier for electrons between insulators was no better than predicting none.", "caveats": ["By our own rule, a cell is partly crystallised if its cations' strongest Bragg peak is over half a perfect crystal's. Glassy ones have 0.15 to 0.4 of it, and some lie between.", "The hybrid's gaps of these glasses can miss those of real films by about 2 eV either way. Silica's is 9.9 eV against a measured 8.9 (Afanas'ev and Stesmans, 2000), and MgO's barriers on GaN are 2.3 eV for holes and 0.1 for electrons, against a measured 1.2 and 2.8 (Supardan and colleagues, 2019)."], "quench_ps": 14.7, "partly_crystallised": false, "density_g_cm3": 2.878, "optical_permittivity_zz": 3.015, "gap_ev": {"r2scan": 2.908, "hse06": 3.767, "dielectric_dependent_pbe0": 5.194, "dielectric_dependent_pbe0_with_vibrations": 4.929}, "cations": {"Al": {"anions_around": 4.111, "median_bond_angstrom": 1.801}, "Mg": {"anions_around": 4.583, "median_bond_angstrom": 2.037}}, "largest_force_left_ev_angstrom": 0.008, "structure_from_learned_potential": {"lattice_angstrom": [[11.553, 0.0, 0.0], [0.0, 11.553, 0.0], [0.0, 0.0, 11.553]], "sites_fractional": [["Mg", 0.6786, 0.0223, 0.3627], ["O", 0.839, 0.0709, 0.3856], ["Al", 0.8756, 0.433, 0.9429], ["Mg", 0.7996, 0.5233, 0.4198], ["O", 0.9875, 0.3112, 0.437], ["O", 0.9149, 0.9387, 0.1199], ["Al", 0.0688, 0.2866, 0.7826], ["O", 0.9484, 0.565, 0.503], ["N", 0.0532, 0.5329, 0.2517], ["O", 0.3458, 0.9281, 0.0325], ["Mg", 0.6497, 0.315, 0.8935], ["Mg", 0.3382, 0.1188, 0.3015], ["Al", 0.2376, 0.3007, 0.108], ["N", 0.4236, 0.8129, 0.812], ["O", 0.1787, 0.7427, 0.8529], ["O", 0.6862, 0.2442, 0.3952], ["Al", 0.1708, 0.0966, 0.9429], ["Al", 0.5709, 0.8156, 0.8661], ["O", 0.6446, 0.051, 0.5358], ["O", 0.9941, 0.0586, 0.5569], ["Mg", 0.9457, 0.9464, 0.9311], ["Mg", 0.6772, 0.5522, 0.839], ["Al", 0.4409, 0.239, 0.5393], ["N", 0.6052, 0.6769, 0.9347], ["Mg", 0.1707, 0.8941, 0.3772], ["Al", 0.7023, 0.5763, 0.6214], ["Al", 0.4502, 0.5666, 0.2737], ["N", 0.3644, 0.6657, 0.5884], ["O", 0.5307, 0.5671, 0.1488], ["O", 0.7285, 0.0298, 0.1908], ["Al", 0.5016, 0.2192, 0.0934], ["Al", 0.5079, 0.3956, 0.6791], ["O", 0.9089, 0.1848, 0.1915], ["N", 0.371, 0.3827, 0.5871], ["Al", 0.6541, 0.0522, 0.9037], ["O", 0.0093, 0.9523, 0.3271], ["O", 0.4677, 0.8569, 0.1953], ["O", 0.6994, 0.7881, 0.1493], ["O", 0.0513, 0.7215, 0.0691], ["Al", 0.0358, 0.4415, 0.5287], ["O", 0.4862, 0.4375, 0.3467], ["O", 0.9984, 0.3434, 0.9144], ["O", 0.5062, 0.688, 0.3391], ["N", 0.2152, 0.3528, 0.7992], ["O", 0.7791, 0.4036, 0.8122], ["Mg", 0.187, 0.5804, 0.1338], ["Al", 0.9345, 0.6718, 0.9833], ["Al", 0.6931, 0.1947, 0.541], ["O", 0.2943, 0.5699, 0.2783], ["O", 0.8112, 0.4329, 0.2743], ["Mg", 0.7029, 0.4342, 0.1244], ["Al", 0.7281, 0.6999, 0.0285], ["Al", 0.5636, 0.3075, 0.3287], ["O", 0.144, 0.1887, 0.0606], ["Al", 0.8933, 0.0375, 0.2391], ["Al", 0.5179, 0.5614, 0.0002], ["Mg", 0.8262, 0.8063, 0.7532], ["O", 0.1262, 0.9462, 0.9648], ["O", 0.6609, 0.8543, 0.3692], ["Mg", 0.4379, 0.1551, 0.7895], ["O", 0.9817, 0.5611, 0.8865], ["Mg", 0.0875, 0.3666, 0.3041], ["O", 0.2833, 0.0112, 0.4223], ["N", 0.8333, 0.5676, 0.0634], ["O", 0.1929, 0.4347, 0.0546], ["Al", 0.1589, 0.7984, 0.9927], ["Al", 0.3008, 0.5276, 0.5706], ["O", 0.2361, 0.2864, 0.264], ["O", 0.8278, 0.2251, 0.6095], ["N", 0.9866, 0.3928, 0.6732], ["Al", 0.1571, 0.5932, 0.3598], ["Al", 0.3621, 0.802, 0.6688], ["O", 0.1135, 0.7317, 0.4118], ["Al", 0.9822, 0.2099, 0.5584], ["Al", 0.5877, 0.7838, 0.2537], ["N", 0.6017, 0.9305, 0.9849], ["O", 0.7577, 0.4461, 0.5647], ["O", 0.4559, 0.9076, 0.5873], ["O", 0.6177, 0.4508, 0.9741], ["O", 0.5858, 0.0745, 0.7684], ["Mg", 0.3389, 0.6836, 0.8874], ["Mg", 0.0802, 0.0342, 0.7005], ["O", 0.0551, 0.6937, 0.6524], ["Mg", 0.3181, 0.9358, 0.8637], ["O", 0.0571, 0.1355, 0.8431], ["Al", 0.9271, 0.9669, 0.4594], ["Al", 0.7574, 0.9208, 0.0713], ["N", 0.8365, 0.7937, 0.9474], ["Mg", 0.357, 0.3768, 0.9033], ["Mg", 0.5096, 0.7188, 0.5], ["Mg", 0.7464, 0.1762, 0.0974], ["O", 0.8, 0.0536, 0.9574], ["Al", 0.5886, 0.9682, 0.6536], ["O", 0.3906, 0.5356, 0.9258], ["O", 0.583, 0.5235, 0.698], ["Al", 0.9974, 0.7126, 0.5116], ["Al", 0.3202, 0.0039, 0.5706], ["O", 0.4439, 0.2239, 0.3884], ["Al", 0.26, 0.2776, 0.6673], ["Mg", 0.0295, 0.8389, 0.1982], ["Al", 0.8979, 0.5562, 0.2195], ["O", 0.6046, 0.2914, 0.1824], ["O", 0.3794, 0.2932, 0.0524], ["N", 0.1818, 0.4775, 0.4716], ["O", 0.9877, 0.8947, 0.7664], ["Al", 0.3253, 0.827, 0.1453], ["Mg", 0.3238, 0.3855, 0.3777], ["O", 0.8306, 0.6612, 0.3162], ["Al", 0.771, 0.7602, 0.4202], ["O", 0.1175, 0.2147, 0.6378], ["O", 0.3059, 0.1011, 0.8767], ["O", 0.1999, 0.8553, 0.2182], ["O", 0.4912, 0.318, 0.809], ["N", 0.8834, 0.8241, 0.5092], ["Mg", 0.9577, 0.5726, 0.7181], ["O", 0.6014, 0.1781, 0.9825], ["O", 0.6611, 0.8604, 0.7374], ["N", 0.227, 0.9085, 0.669], ["Al", 0.1121, 0.8088, 0.7305], ["O", 0.8067, 0.3202, 0.0273], ["O", 0.2776, 0.7126, 0.0546], ["Al", 0.832, 0.3677, 0.6713], ["Mg", 0.8438, 0.269, 0.3289], ["Mg", 0.1249, 0.4615, 0.9065], ["O", 0.4565, 0.0944, 0.1687], ["O", 0.6797, 0.6614, 0.5015], ["Al", 0.4838, 0.9659, 0.0845], ["Mg", 0.9735, 0.2276, 0.0353], ["N", 0.3556, 0.1477, 0.6302], ["O", 0.5783, 0.2802, 0.5967], ["O", 0.7959, 0.6332, 0.726]]}, "structure_after_r2scan": {"lattice_angstrom": [[11.285, -0.062, 0.01], [-0.062, 11.585, -0.007], [0.01, -0.007, 11.751]], "sites_fractional": [["Mg", 0.6751, 0.024, 0.3652], ["O", 0.84, 0.071, 0.3842], ["Al", 0.8771, 0.4356, 0.9433], ["Mg", 0.7989, 0.5258, 0.4204], ["O", 0.9875, 0.3147, 0.4356], ["O", 0.9058, 0.9378, 0.1255], ["Al", 0.0686, 0.2908, 0.7794], ["O", 0.9524, 0.5693, 0.5016], ["N", 0.049, 0.5407, 0.2564], ["O", 0.3285, 0.8992, 0.0301], ["Mg", 0.653, 0.3123, 0.8937], ["Mg", 0.3321, 0.1174, 0.3005], ["Al", 0.2356, 0.3004, 0.1104], ["N", 0.4248, 0.8086, 0.8053], ["O", 0.1837, 0.7672, 0.8637], ["O", 0.6876, 0.2433, 0.3958], ["Al", 0.169, 0.0995, 0.9406], ["Al", 0.5706, 0.8141, 0.8659], ["O", 0.6484, 0.051, 0.5389], ["O", 0.0006, 0.0594, 0.5504], ["Mg", 0.9419, 0.9442, 0.9345], ["Mg", 0.6727, 0.5522, 0.8383], ["Al", 0.4445, 0.2331, 0.5395], ["N", 0.5996, 0.6757, 0.9372], ["Mg", 0.1738, 0.8908, 0.3731], ["Al", 0.7026, 0.5784, 0.6223], ["Al", 0.4519, 0.5621, 0.2708], ["N", 0.3691, 0.6664, 0.5788], ["O", 0.5326, 0.551, 0.1469], ["O", 0.7191, 0.0332, 0.194], ["Al", 0.495, 0.2145, 0.0915], ["Al", 0.5124, 0.3915, 0.6762], ["O", 0.9064, 0.1869, 0.1907], ["N", 0.374, 0.379, 0.5834], ["Al", 0.6497, 0.0516, 0.9065], ["O", 0.0134, 0.9557, 0.3225], ["O", 0.467, 0.8574, 0.1952], ["O", 0.699, 0.7898, 0.1459], ["O", 0.0548, 0.7305, 0.0692], ["Al", 0.0378, 0.4454, 0.5291], ["O", 0.4848, 0.4346, 0.3461], ["O", 0.9983, 0.3433, 0.9111], ["O", 0.5139, 0.6843, 0.3314], ["N", 0.2215, 0.3492, 0.7999], ["O", 0.7809, 0.4041, 0.8118], ["Mg", 0.1766, 0.5816, 0.1352], ["Al", 0.9401, 0.6744, 0.9842], ["Al", 0.6993, 0.1942, 0.5396], ["O", 0.2956, 0.5845, 0.274], ["O", 0.8035, 0.4353, 0.2738], ["Mg", 0.6931, 0.4372, 0.122], ["Al", 0.7277, 0.7005, 0.0272], ["Al", 0.5644, 0.3056, 0.3278], ["O", 0.1422, 0.1903, 0.0574], ["Al", 0.8911, 0.04, 0.2388], ["Al", 0.512, 0.557, 0.0004], ["Mg", 0.8277, 0.8041, 0.7612], ["O", 0.1141, 0.9574, 0.9739], ["O", 0.6614, 0.8557, 0.3706], ["Mg", 0.437, 0.1511, 0.7885], ["O", 0.9894, 0.5619, 0.8919], ["Mg", 0.0915, 0.3769, 0.3051], ["O", 0.2865, 0.0082, 0.4228], ["N", 0.8333, 0.5696, 0.0631], ["O", 0.1766, 0.4305, 0.0675], ["Al", 0.1734, 0.8179, 0.0077], ["Al", 0.3074, 0.5266, 0.5638], ["O", 0.2368, 0.2839, 0.2644], ["O", 0.8347, 0.2283, 0.6089], ["N", 0.9918, 0.4037, 0.6746], ["Al", 0.1599, 0.5986, 0.3597], ["Al", 0.3655, 0.7979, 0.664], ["O", 0.1236, 0.7333, 0.4213], ["Al", 0.9857, 0.2089, 0.5503], ["Al", 0.5918, 0.7878, 0.2529], ["N", 0.5917, 0.9302, 0.9848], ["O", 0.759, 0.4489, 0.5656], ["O", 0.4598, 0.9074, 0.586], ["O", 0.6122, 0.4478, 0.9687], ["O", 0.5888, 0.0732, 0.7699], ["Mg", 0.3389, 0.6858, 0.8931], ["Mg", 0.0777, 0.0361, 0.6976], ["O", 0.0578, 0.697, 0.6602], ["Mg", 0.3099, 0.9265, 0.8523], ["O", 0.0626, 0.1395, 0.8338], ["Al", 0.9316, 0.9678, 0.4544], ["Al", 0.7488, 0.9265, 0.0756], ["N", 0.8373, 0.7909, 0.9449], ["Mg", 0.3667, 0.372, 0.8987], ["Mg", 0.5131, 0.7239, 0.49], ["Mg", 0.7418, 0.1785, 0.0999], ["O", 0.7964, 0.0526, 0.9636], ["Al", 0.593, 0.9678, 0.6567], ["O", 0.3814, 0.5325, 0.9249], ["O", 0.581, 0.5232, 0.6976], ["Al", 0.0041, 0.715, 0.5185], ["Al", 0.3215, 0.0015, 0.5703], ["O", 0.4435, 0.2201, 0.3897], ["Al", 0.263, 0.2787, 0.6667], ["Mg", 0.0228, 0.8385, 0.1973], ["Al", 0.8921, 0.5593, 0.219], ["O", 0.6001, 0.2838, 0.1833], ["O", 0.3781, 0.2979, 0.0507], ["N", 0.1865, 0.4768, 0.4647], ["O", 0.9851, 0.8999, 0.7674], ["Al", 0.3284, 0.8012, 0.1552], ["Mg", 0.3255, 0.3729, 0.3867], ["O", 0.8238, 0.6628, 0.3143], ["Al", 0.7739, 0.7611, 0.4204], ["O", 0.1173, 0.2236, 0.6323], ["O", 0.3132, 0.09, 0.8857], ["O", 0.1989, 0.845, 0.2169], ["O", 0.4967, 0.3131, 0.8034], ["N", 0.8906, 0.8255, 0.5042], ["Mg", 0.9626, 0.5739, 0.7262], ["O", 0.5974, 0.1774, 0.9828], ["O", 0.6649, 0.8617, 0.741], ["N", 0.2283, 0.9085, 0.6692], ["Al", 0.1117, 0.8143, 0.7377], ["O", 0.805, 0.3227, 0.0276], ["O", 0.2802, 0.6964, 0.0585], ["Al", 0.8348, 0.3721, 0.6711], ["Mg", 0.8446, 0.2742, 0.3249], ["Mg", 0.1345, 0.4568, 0.9116], ["O", 0.4364, 0.09, 0.1581], ["O", 0.6819, 0.6629, 0.5034], ["Al", 0.4654, 0.9603, 0.0781], ["Mg", 0.9727, 0.2358, 0.0384], ["N", 0.3552, 0.1452, 0.631], ["O", 0.5836, 0.2777, 0.5955], ["O", 0.7967, 0.6334, 0.728]]}, "run_times": ["r²SCAN and HSE06 on the channel's crystal in our DFT code (8 atoms): 8 s on 16 vCPUs (Intel Xeon).", "melt, quench and vibrations of the glass with PET-MAD, 6 runs (131 atoms): 2,327 to 3,266 s each on 4 vCPUs (AMD EPYC).", "r²SCAN relaxation of the glass in our DFT code, 6 runs (131 atoms): 96 to 586 s each on 16 vCPUs (AMD EPYC, Intel Xeon).", "levels of the glass in our DFT code, once with HSE06 and twice with dielectric-dependent PBE0, 6 runs (131 atoms): 287 to 531 s each on 16 vCPUs (AMD EPYC, Intel Xeon).", "melt and quench of the insulator on the channel with PET-MAD, 10 runs (299 atoms): 925 to 2,479 s each on 16 vCPUs (AMD EPYC, Intel Xeon).", "r²SCAN relaxation of the stack in our DFT code, 10 runs (395 atoms): 155 to 489 s each on 16 vCPUs (AMD EPYC, Intel Xeon)."]}